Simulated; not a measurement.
{"formula": "RbMg(CO3)F", "space_group": "P-62m", "property": "band gap", "method": {"name": "HSE06, without phonons or spin–orbit coupling, but for the values that name the coupling", "program": "dft"}, "structure": {"cell": {"a": 9.017, "c": 3.934}, "sites": [["Rb", "3f", 0.3846, 0, 0], ["Mg", "3g", 0.7211, 0, 0.5], ["C", "1b", 0, 0, 0.5], ["C", "2d", "1/3", "2/3", 0.5], ["O", "3g", 0.1425, 0, 0.5], ["O", "6k", 0.2012, 0.6849, 0.5], ["F", "3f", 0.7233, 0, 0]], "relaxed_in": "r²SCAN", "starting_structure": "a measured one from the Crystallography Open Database"}, "values": {"band_gap_eV": 6.78, "gap_type": "indirect, but nearly direct", "valence_top_at": "A", "conduction_bottom_at": "Γ", "least_direct_gap_eV": 6.8, "least_direct_gap_at": "Γ", "band_gap_with_spin_orbit_eV": 6.78}, "ground_state": {"method": "r²SCAN", "program": "dft", "energy_above_hull_meV_per_atom": 0, "band_gap_eV": 5.58, "magnetic_order": "none"}, "notes_on_the_results": {"notes": ["Spin–orbit coupling doesn't change the gap in r²SCAN on this structure, and so is taken not to change HSE06's."], "on_the_method": {"known_error": "In our tests on 19 crystals other than halides to which it gave over 6 eV, HSE06 missed the measured gap, mostly an edge of absorption, by 0.65 eV on average, and was usually too narrow."}}, "run_times": {"this_property": ["HSE06 single point with band energies (21 atoms, 20 k-points, bands at 4 k-points): 18 s on 16 vCPUs (AMD EPYC).", "r²SCAN+SOC single point with band energies (21 atoms, 54 k-points, with a search for the band edges over many further k-points): 49 s on 16 vCPUs (AMD EPYC).", "Together these used 18 vCPU-minutes.", "Of these, the runs added for a study of the band edges with spin–orbit coupling (methods run: r²SCAN+SOC) used 13 vCPU-minutes.", "A calculation may also rest on runs that weren't added for it."]}}